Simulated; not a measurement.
{"formula": "Co3(PO4)2", "space_group": "P2_1/c", "property": "Bader charges", "method": {"name": "r²SCAN+U (U = 2.3 eV on Co), with Bader's analysis of the density", "program": "our DFT code", "known_error": "In our tests on over 100 crystals, our DFT code's and VASP's mean charges of an element differed by 0.01 e in the median, and by about 0.3 e at most, in perchlorates, where our DFT code's match a calculation with all the electrons."}, "notes": ["Sites are numbered by element in the order of the structure's list, and are given only where an element's atoms differ by 0.05 e or more.", "A Bader charge is not an oxidation state: in a salt it's usually smaller, and in an alloy it also counts how the atoms share the space.", "Our own script averages the atoms' charges, and gives any maximum of the density on a bond between two like atoms of a non-metal or metalloid to those atoms.", "The remaining notes are on the crystal's structure and ground state.", "In our tests on oxides, the gap in r²SCAN with a U missed measured ones by 0.5 eV on average, and was about as often too wide as too narrow.", "r²SCAN+U can choose the wrong magnetic order, or give one to a crystal that really has none."], "structure": {"cell": {"a": 5.071, "b": 8.379, "c": 8.824, "beta": 120.94}, "sites": [["Co", "2a", 0, 0, 0], ["Co", "4e", 0.0224, 0.1393, 0.6153], ["P", "4e", 0.3393, 0.695, 0.3021], ["O", "4e", 0.1903, 0.6371, 0.7432], ["O", "4e", 0.1893, 0.58, 0.1427], ["O", "4e", 0.2697, 0.6428, 0.4444], ["O", "4e", 0.3132, 0.197, 0.125]], "relaxed_in": "r²SCAN+U (U = 2.3 eV on Co)", "starting_structure": "a measured one from the Crystallography Open Database"}, "values": {"mean_charges_e": {"Co": 1.47, "P": 3.88, "O": -1.52}, "charges_of_unlike_sites_e": {"Co1": 1.51, "Co2": 1.44}, "mean_basin_volumes_Å3": {"Co": 10.6, "P": 2.8, "O": 15.1}}, "ground_state": {"method": "r²SCAN+U", "program": "our DFT code", "energy_above_hull_meV_per_atom": 0, "magnetic_order": "antiferromagnetic"}, "run_times": {"this_property": ["Our DFT code, r²SCAN+U single point with Bader charges (52 atoms, 72 k-points, spin-polarised): 93 s on 16 vCPUs (AMD EPYC)."]}}